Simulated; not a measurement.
{"formula": "PbAl2Sb2O7", "space_group": "R32", "property": "band gap", "method": {"name": "HSE06, without phonons or spin–orbit coupling, but for the values that name the coupling", "program": "dft", "known_error": "In our tests on 31 oxides and halides of Zn, Cd, Ga, In, Ge, Sn or Sb, HSE06's gap was nearly always narrower than the measured one, by 0.55 eV on average."}, "notes": ["HSE06's band edges were sought on its k-mesh, at points where the ground state's bands lie at or near their edges, and where its own levels pointed to a narrower gap. So a place that symmetry doesn't fix is usually taken from those bands, and is only rough.", "The change that spin–orbit coupling makes to the gap is from HSE06 made self-consistent with it.", "Coordinates of k are in the reciprocal axes of the conventional cell."], "values": {"band_gap_eV": 3.8, "gap_type": "indirect", "valence_top_at": "zone-boundary point k = (0, 0, 1.5)", "conduction_bottom_at": "near k = (0.33, 0.33, 0.48)", "least_direct_gap_eV": 4.62, "least_direct_gap_at": "near k = (0.33, 0.31, 0.31)", "band_gap_with_spin_orbit_eV": 3.7, "least_direct_gap_with_spin_orbit_eV": 4.2}, "structure": {"cell": {"a": 5.39, "c": 23.319}, "sites": [["Pb", "3a", 0, 0, 0], ["Al", "6c", 0, 0, 0.4262], ["Sb", "6c", 0, 0, 0.2213], ["O", "3b", 0, 0, 0.5], ["O", "18f", -0.0004, 0.6092, 0.0674]], "relaxed_in": "r²SCAN", "starting_structure": "a calculated one, made by putting other elements into a structure from the Materials Project or the Crystallography Open Database and relaxing it with the learned potential PET-OMat"}, "ground_state": {"method": "r²SCAN", "program": "dft", "energy_above_hull_meV_per_atom": 48, "band_gap_eV": 3.22, "band_gap_with_spin_orbit_eV": 3.11, "magnetic_order": "none"}, "run_times": {"this_property": ["HSE06 single point with band energies, 2 runs (12 atoms): 12 s (25 k-points, bands at 4 k-points) and 19 s (36 k-points, bands at 5 k-points) on 16 vCPUs (AMD EPYC).", "HSE06+SOC single point with band energies (12 atoms, 25 k-points, bands at 4 k-points): 2.0 min on 16 vCPUs (AMD EPYC).", "Together these used 41 vCPU-minutes."]}}